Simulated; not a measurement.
{"formula": "Zn4Si2O7(OH)2·H2O", "space_group": "Imm2", "property": "effective masses", "method": {"name": "r²SCAN without spin–orbit coupling or phonons, as the bare bands' conductivity masses, averaged over each edge's carriers at 300 K", "program": "The DFT code and BoltzTraP2 26.3.1", "known_error": "We have no test on bands as narrow as its holes', whose masses depend strongly on the functional, and whose real carriers often hop as small polarons, while in our tests the electrons' masses of 12 semiconductors were 8% off HSE06's."}, "notes": ["A carrier's mass is the harmonic mean over directions.", "The distance to the next band is the least at one k-point, among the states within 0.1 eV of the edge.", "Coordinates of k are in the reciprocal axes of the conventional cell.", "The remaining notes are on the crystal's structure and ground state.", "The gap in r²SCAN is typically 20 to 30% too narrow, by our tests."], "values": {"electron_mass_mₑ": 0.43, "electron_masses_by_direction_mₑ": {"along c": 0.42, "along a": 0.44, "along b": 0.44}, "electron_density_of_states_mass_mₑ": 0.43, "effective_density_of_conduction_states_at_300_K_per_cm3": 7e+18, "conduction_bottom_at": "Γ", "distance_to_the_next_conduction_band_eV": 3.45, "hole_mass_mₑ": 4.9, "hole_masses_by_direction_mₑ": {"along c": 4.4, "along a": 4.5, "along b": 6.2}, "hole_density_of_states_mass_mₑ": 7.8, "effective_density_of_valence_states_at_300_K_per_cm3": 5.4e+20, "valence_top_at": "near k = (0, 0.86, 0.4)", "distance_to_the_next_valence_band_eV": 0.06}, "structure": {"cell": {"a": 8.423, "b": 10.719, "c": 5.089}, "sites": [["Zn", "8e", 0.2029, 0.1623, 0], ["H", "4c", 0.3778, 0, 0.1736], ["H", "4c", 0.411, 0, 0.6481], ["Si", "4d", 0, 0.1465, 0.507], ["O", "2a", 0, 0, 0.5937], ["O", "2b", 0, 0.5, 0.0269], ["O", "4c", 0.3042, 0, 0.0276], ["O", "4d", 0, 0.165, 0.191], ["O", "8e", 0.1599, 0.2061, 0.6343]], "relaxed_in": "r²SCAN", "starting_structure": "a measured one from the Crystallography Open Database"}, "ground_state": {"method": "r²SCAN", "program": "dft", "energy_above_hull_meV_per_atom": 14, "magnetic_order": "none"}, "run_times": {"this_property": ["r²SCAN single point with band energies, 5 runs (20 atoms, 45 k-points): from 9 s (bands at 54 k-points) to 32 s (bands at 320 k-points) on 16 vCPUs (AMD EPYC), summing to 95 s.", "r²SCAN single point with band energies, 2 runs (20 atoms, 45 k-points): 11 s (bands at 4 k-points) and 12 s (bands at 1 k-point) on 4 vCPUs (AMD EPYC).", "BoltzTraP2, band interpolation and Boltzmann transport (20 atoms, 5 bands, 408 irreducible k-points): 23 s on 4 vCPUs (AMD EPYC).", "Together these used 28 vCPU-minutes."]}}